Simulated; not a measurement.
{"formula": "Zr3Co", "space_group": "Cmcm", "property": "phonon spectrum", "method": {"name": "harmonic phonons by finite displacements in r²SCAN", "program": "The DFT code for the forces and phonopy 4.13 for the interpolation, with our own scripts for the force constants and sums", "known_error": "Our tests against measurement had no spectrum whose electrons changed their state."}, "notes": ["Wavevectors q are in the reciprocal axes of the conventional cell. After ≡ comes the shortest equivalent one.", "The remaining notes are on the crystal's structure and ground state.", "r²SCAN puts the magnetic metals Cr, Fe and Co too low in energy beside many of their compounds, so one that has been made can seem unstable, most of all where that element is among its competing phases.", "r²SCAN can give a metal moments that are too large, or that the real one lacks, and can choose the wrong order."], "caution": "Some of these results are doubtful; see the notes after them.", "values": {"has_imaginary_modes": null, "highest_frequency_cm-1": null, "mean_frequency_cm-1": null, "zero_point_energy_meV_per_atom": null, "vibrational_entropy_J_per_K_mol_atoms": null, "isochoric_heat_capacity_J_per_K_mol_atoms": null}, "structure": {"cell": {"a": 3.201, "b": 10.823, "c": 9.206}, "sites": [["Zr", "4c", 0, 0.083, 0.25], ["Zr", "8f", 0, 0.3666, 0.0557], ["Co", "4c", 0, 0.7746, 0.25]], "relaxed_in": "r²SCAN", "starting_structure": "a measured one from the Crystallography Open Database"}, "ground_state": {"method": "r²SCAN", "program": "dft", "energy_above_hull_meV_per_atom": 24, "magnetic_order": "antiferromagnetic"}, "notes_on_the_results": {"notes": ["Those differ slightly, which adds to the error of any difference between the runs, and can by itself fail a check.", "The spectrum isn't settled, since shifts of the atoms by about 0.003 Å changed the energy or the moments by more than harmonic forces allow.", "So the following numbers, which the forces give all the same, don't count as values. They may be far off, and show neither that the crystal is stable nor that it would distort. They were found by frozen waves at 13 distinct wavevectors, interpolated by phonopy from a superlattice that is at least 12 Å across. The lowest mode is 36 cm⁻¹ at q = (0, 1/2, 0).", "At Γ the optical modes are at 86, 86, 90, 94, 101, 113, 116, 130, 136, 147, 149, 149, 155, 169, 174, 175, 196, 196, 208, 208 and 212 cm⁻¹. No mode elsewhere is higher.", "On the zone's boundary, where a wave doubles the cell, the lowest mode at each point is 45 cm⁻¹ at q = (0, 0, 1/2), 58 cm⁻¹ at q = (1, 0, 0) ≡ (0, 1, 0), 65 cm⁻¹ at q = (1, 0, 1/2) ≡ (0, 1, 1/2), 97 cm⁻¹ at q = (1/2, 1/2, 0) and 105 cm⁻¹ at q = (1/2, 1/2, 1/2). The softest has 83% of its kinetic energy on Zr and 17% on Co, and moves the atoms mostly along b.", "The sums over the zone give a mean frequency of 143 cm⁻¹, a zero-point energy of 26.6 meV per atom, and at 298 K an entropy of 36.1 and a heat capacity of 23.9 J/(K·mol of atoms).", "The remaining notes are on the crystal's structure and ground state.", "Learned potentials relaxed some other structures of this formula and put them higher, and DFT didn't calculate them, so one may still be lower."]}, "run_times": {"this_property": ["r²SCAN single point, 38 runs (spin-polarised): from 45 s (16 atoms, 384 k-points) to 11 min (32 atoms, 192 k-points) on 16 vCPUs (AMD EPYC), summing to 3.2 h.", "r²SCAN single point, 24 runs (64 atoms, 96 k-points, spin-polarised): 12 to 16 min each on 32 vCPUs (AMD EPYC), summing to 5.4 h.", "r²SCAN single point, with its SCF unconverged, 8 runs (32 atoms, 192 k-points, spin-polarised): 95 min to 3.9 h each on 16 vCPUs (AMD EPYC), summing to 18 h.", "r²SCAN single point, 9 runs (32 atoms, 192 k-points, spin-polarised): 32 min to 3.8 h each on 16 vCPUs (AMD EPYC), summing to 14 h.", "r²SCAN single point, 2 runs (32 atoms, 192 k-points, spin-polarised): 2.2 to 2.3 h each on 32 vCPUs (Intel Xeon).", "phonopy, phonon spectrum and thermal properties from given force constants (8 atoms): 2 s on 4 vCPUs (Intel Xeon).", "Together these used 876 vCPU-hours."]}}